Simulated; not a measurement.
{"formula": "Ti2NbSi2", "space_group": "P4/mbm", "property": "relaxed structure and formation energy", "method": {"name": "r²SCAN", "program": "dft", "known_error": "On alloys and other crystals with few anions or none in our tests, it missed measured formation enthalpies by 0.05 eV per atom and volumes by 1.5% on average. Its competing phases and elements may have used any of our builds. Put on one zero, their energies agreed within 0.13 meV per atom in nine of ten, but about one magnetic run in fifty ended in another state."}, "notes": ["A learned potential took the relaxation's first steps, and DFT finished it. No distortion of lower symmetry was looked for, except any that an order of spins or orbitals brings, so the crystal may be unstable against one.", "The hull is built from a list of measured and predicted phases of these elements, in the same method. Most of those were relaxed by a learned potential and then loosely by DFT, which in a few left the potential's cell as it was.", "In our tests the cohesive energies of 22 transition metals missed by 0.4 eV per atom on average, and a compound carries its elements' errors in proportion.", "The states at the Fermi level are averaged over about 0.1 eV.", "The formation energy is relative to ω-Ti (lower in r²SCAN than its usual form), bcc Nb and diamond Si.", "Our list of phases has no other structure of this formula, so none was compared."], "structure": {"cell": {"a": 6.7, "c": 3.419}, "sites": [["Ti", "4g", 0.1731, 0.6731, 0], ["Nb", "2b", 0, 0, 0.5], ["Si", "4h", 0.3744, 0.8744, 0.5]], "relaxed_in": "r²SCAN", "before_relaxation": {"source": "a calculated one from the Alexandria database", "space_group": "P4/mbm", "cell": {"a": 6.732, "c": 3.408}, "sites": [["Ti", "4g", 0.173, 0.673, 0], ["Nb", "2b", 0, 0, 0.5], ["Si", "4h", 0.3741, 0.8741, 0.5]]}}, "values": {"formation_energy_eV_per_atom": -0.797, "energy_above_hull_meV_per_atom": 21, "cohesive_energy_eV_per_atom": 5.82, "band_gap_eV": 0.0, "states_at_fermi_level_per_eV_per_atom": 0.45, "unenhanced_sommerfeld_coefficient_mJ_per_K2_per_mol_of_atoms": 1.05, "density_g_per_cm3": 5.3, "volume_Å3_per_atom": 15.35, "magnetic_order": "none", "dimensions_of_bonding": 3, "is_polar": false, "nearest_neighbours_Å": {"Si–Si": 2.38, "Ti–Si": 2.56, "Nb–Si": 2.65}, "neighbours": {"Ti": "6 Si (2 at 2.56 and 4 at 2.65 Å), 4 Nb at 3.01 Å and 1 Ti at 3.28 Å", "Nb": "4 Si at 2.65 Å, 8 Ti at 3.01 Å and 2 Nb at 3.42 Å", "Si": "1 Si at 2.38 Å, 6 Ti (2 at 2.56 and 4 at 2.65 Å) and 2 Nb at 2.65 Å"}, "lowest_mixture_of_other_formulas": [{"formula": "Ti3Nb3Si4", "space_group": "Amm2", "share_of_atoms": 0.667, "formation_energy_eV_per_atom": -0.822, "structure_is_by_analogy": true}, {"formula": "Ti5Si3", "space_group": "P6_3/mcm", "share_of_atoms": 0.213, "formation_energy_eV_per_atom": -0.802, "structure_is_from": "the Materials Project"}, {"formula": "Ti5Si4", "space_group": "P4_12_12", "share_of_atoms": 0.12, "formation_energy_eV_per_atom": -0.819, "structure_is_from": "the Materials Project"}], "energy_above_that_mixture_meV_per_atom": 21}, "notes_on_the_results": {"notes": ["The relaxed crystal is itself among the listed phases, one from Alexandria.", "No lower state came from starting with parallel or opposed spins."]}, "run_times": {"relaxation_and_ground_state": ["The learned potential PET-MAD, first guess at the structure, which DFT may not use (10 atoms): 17 s on 4 vCPUs (AMD EPYC).", "r²SCAN single point, 9 runs: from 6 s to 30 s (both of those: 10 atoms, 216 k-points, spin-polarised, light settings) on 4 vCPUs, summing to 2.7 min.", "r²SCAN single point, 2 runs (spin-polarised, light settings): 7 s (10 atoms, 216 k-points) and 13 s (20 atoms, 108 k-points) on 16 vCPUs.", "r²SCAN relaxation (10 atoms, 252 k-points, 5 steps): 15 s on 4 vCPUs (Intel Xeon 6975P-C).", "r²SCAN single point with band energies (10 atoms, 300 k-points, bands at 158 k-points): 25 s on 4 vCPUs (Intel Xeon Platinum 8488C).", "Together these used 20 vCPU-minutes."]}}